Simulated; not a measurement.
{"formula": "HgTe", "space_group": "F-43m", "property": "the elastic constants, and the bulk, shear and Young's moduli", "method": {"name": "small strains, starting from the crystal as relaxed in MS2", "program": "VASP 6.6.1", "run_in": "MS2", "as_run": ["VASP strained the relaxed crystal, in MS2."], "in_general": "The cell is strained slightly along each independent direction, its atoms are relaxed, and the elastic constants are read from the stresses, in the ground state's own method and magnetic order. The moduli are Hill's means for a dense polycrystal at 0 K. They say how a perfect crystal gives at first, and nothing of when it yields or breaks. Our DFT code, VASP or ABINIT gives the forces and stresses, and our own scripts fit the constants to them. Outside our DFT code they also relax the atoms, and they correct VASP's stress for its cutoff."}, "notes": ["VASP strained the relaxed crystal, in MS2."], "values": {"bulk_modulus_in_GPa": 43, "shear_modulus_in_GPa": 14, "Young's_modulus_in_GPa": 39}, "structure": {"cell": {"a": 6.498}, "sites": [["Hg", "4a", 0, 0, 0], ["Te", "4c", 0.25, 0.25, 0.25]], "relaxed_in": "MS2", "starting_structure": "a measured one from the Crystallography Open Database"}, "notes_on_the_results": {"notes": ["Elastic constants in GPa (atoms relaxed under strains of about 2%): C₁₁ = 53.3, C₁₂ = 37.2, C₄₄ = 21.1.", "A polycrystal, by Hill's mean: bulk modulus 42.6 GPa, shear modulus 14.3 GPa, Young's modulus 38.6 GPa, Poisson's ratio 0.35."]}, "run_times": {"this_calculation": ["The learned potential PET-OMat, finite-difference Hessian to precondition DFT's relaxation, 2 runs (2 atoms): 13 to 19 s each on 4 vCPUs (Intel Xeon).", "VASP, MS2 relaxation in a fixed cell for the elastic constants, 2 runs (2 atoms, 18×18×18 k-mesh, 3 steps): 9.6 to 9.7 min each on 16 vCPUs (AMD EPYC).", "Together these used 5.2 vCPU-hours."]}}